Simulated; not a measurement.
{"formula": "AgAlTe2", "space_group": "I-42d", "property": "core-level binding energy in X-ray photoemission", "of": {"line": "Al 2p3/2"}, "method": {"name": "HSE06 without the valence electrons' spin–orbit coupling, with a core electron taken out of one atom in a supercell of 64 atoms, and the valence electrons relaxed (ΔSCF)", "program": "dft", "known_error": "In our tests without moments, this calculation in HSE06 missed 25 measured lines of B to Ti by 0.45 eV on average, mostly on the low side."}, "notes": ["The hole leaves the supercell charged. The DFT code adds 0.22 eV for its periodic images, with the electrons' permittivity of 7.5 to 7.7 that it gives in r²SCAN.", "Counted from the valence band's top, an energy tells as much of that top as of the atom's charge, and a spectrum that is counted from the Fermi level would lie higher.", "If the valence band's top is mainly of the p states of Te, spin–orbit coupling would raise it, and the energy with it, by tenths of an eV.", "The energies are the calculation's own, with no measured line to set their scale. In the supercell, the DFT code's search for a lower state of the electrons was off. Satellites, vibrations and surfaces are left out.", "The remaining notes are on the crystal's structure and ground state.", "r²SCAN+rVV10 puts Cu's and Ag's filled d levels too high, so such a compound's gap is typically 0.6 to 1.1 eV too narrow, and can close.", "With spin–orbit coupling a gap in r²SCAN+rVV10 is usually too narrow, so it needn't be nearer the real one than the gap without."], "structure": {"cell": {"a": 6.344, "c": 12.019}, "sites": [["Ag", "4a", 0, 0, 0], ["Al", "4b", 0, 0, 0.5], ["Te", "8d", 0.2706, 0.25, 0.125]], "relaxed_in": "r²SCAN+rVV10", "starting_structure": "a measured one from the Crystallography Open Database"}, "values": {"binding_energy_from_the_valence_band_top_eV": 73.43, "counted_from": "the valence band's top"}, "ground_state": {"method": "r²SCAN+rVV10", "program": "dft", "energy_above_hull_meV_per_atom": 0, "magnetic_order": "none"}, "notes_on_the_results": {"notes": ["The same calculation in plain r²SCAN gives 75.18 eV. Part of that difference is the core's own, and alike in all of the element's crystals."]}, "run_times": {"this_property": ["HSE06 single point (8 atoms, 72 k-points): 32 s on 16 vCPUs (AMD EPYC).", "r²SCAN DFPT permittivity and Born charges with their ground state (8 atoms, 75 k-points, 6×6×6 k-mesh for the density and further k-points of its own for the field's response): 39 s on 16 vCPUs (Intel Xeon).", "pydefect, image-charge correction: 1 s on 4 vCPUs (AMD EPYC).", "HSE06 ΔSCF core-level binding energy from a ground state and a spin-polarised core-hole run (64 atoms, 9 k-points): 80 min on 32 vCPUs (Intel Xeon).", "r²SCAN+rVV10 single point (8 atoms, 72 k-points): 8 s on 4 vCPUs (AMD EPYC).", "r²SCAN single point (8 atoms, 72 k-points): 7 s on 4 vCPUs (AMD EPYC).", "r²SCAN ΔSCF core-level binding energy from a ground state and a spin-polarised core-hole run (64 atoms, 9 k-points): 2.9 min on 16 vCPUs (AMD EPYC).", "Together these used 44 vCPU-hours."]}}